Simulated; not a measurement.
{"formula": "MgSiO3", "space_group": "C2/c", "property": "lattice thermal conductivity", "of": {"temperature_K": 300}, "method": {"name": "the phonons' Boltzmann equation with three-phonon, four-phonon and isotope scattering, and wave-like tunnelling between branches, on forces from r²SCAN", "program": "The DFT code, phono3py 4.13 and FourPhonon 1.3, with our own scripts for the force constants", "known_error": "In our test of r²SCAN near 300 K on 44 crystals that are bonded in three dimensions, it lay typically 13% above single crystals' measured values and 50% above polycrystals', and one in ten was off by a factor of 2."}, "notes": ["The crystal is taken as perfectly ordered, and any mixing of its elements on one kind of site, as in a solid solution, would usually lower the conductivity, and greatly if their masses differ widely.", "The conductivity is a mean over directions, for the perfect lattice as it is at 0 K, whether or not that survives to this temperature.", "The force constants were fitted to the forces in 70 randomly displaced supercells, with Born charges found by perturbation theory with r²SCAN.", "The strongest bonds set the cubic forces' share, which says little of a loosely held atom.", "The carriers' medians are weighted by the heat that each mode carries, and that of the free path needn't be the product of the other two. These medians follow whichever modes still carry the heat, so more scattering can raise them.", "The carriers' speed along a direction is only its part that way, and the figures that name no direction are of the mean.", "Branches are counted from the lowest at each wavevector.", "The phonons' mesh has 350 wavevectors, and a listed mode's share of the heat is that of all its equivalent wavevectors together. The modes nearest Γ also stand for the longer waves that the mesh misses, so their shares, and those of the lowest frequencies, depend on the mesh.", "Tunnelling between branches is in the conductivity, and is left out of the shares of the heat and of the medians. Tunnelling isn't calculated again for any figure in grains, with one isotope or without four-phonon scattering.", "The grains' walls are taken to scatter every phonon.", "Wavevectors q are in the reciprocal axes of the conventional cell.", "The remaining notes are on the crystal's structure and ground state.", "A real form can lie above another if it is made at high pressure or temperature. DFT can also misrank two forms, as r²SCAN puts rutile above anatase, and hcp Co above bcc.", "The gap in r²SCAN is typically 20 to 30% too narrow, by our tests."], "structure": {"cell": {"a": 9.39, "b": 8.818, "c": 4.993, "beta": 102.45}, "sites": [["Mg", "4e", 0, 0.0958, 0.25], ["Mg", "4e", 0, 0.7286, 0.25], ["Si", "8f", 0.2017, 0.4095, 0.2853], ["O", "8f", 0.1211, 0.2656, 0.1322], ["O", "8f", 0.1218, 0.0916, 0.6408], ["O", "8f", 0.1469, 0.4419, 0.5785]], "relaxed_in": "r²SCAN", "starting_structure": "a calculated one from the Materials Project"}, "values": {"conductivity_W_per_m_K": 12, "conductivity_by_axis_W_per_m_K": {"a": 10, "b": 9.4, "c": 16}, "principal_conductivities_W_per_m_K": [9.1, 9.4, 19], "isotopically_pure_conductivity_W_per_m_K": 13, "conductivity_in_100_nm_grains_W_per_m_K": 8.3, "lattice_thermal_diffusivity_mm2_per_s": 4.7, "isochoric_heat_capacity_MJ_per_m3_K": 2.64, "heat_carriers": {"median_free_path_nm": 35, "median_speed_km_per_s": 4.9, "median_lifetime_ps": 6.8, "percent_of_heat_capacity_that_carries_half_the_heat": 0.9}, "heat_carriers_along_the_best_direction": {"median_speed_km_per_s": 4.2, "median_lifetime_ps": 6.7, "percent_of_heat_capacity_that_carries_half_the_heat": 0.61}, "heat_carriers_along_the_worst_direction": {"median_speed_km_per_s": 2.9, "median_lifetime_ps": 4.9, "percent_of_heat_capacity_that_carries_half_the_heat": 0.99}, "frequency_below_which_heat_is_carried_cm-1": {"50%": 115, "90%": 323}, "percent_of_heat_by_frequency_cm-1": {"0 to 50": 9, "50 to 100": 35, "100 to 150": 24, "150 to 200": 11, "200 to 250": 5, "250 to 300": 5, "300 to 350": 4, "350 to 400": 3, "400 to 450": 2, "over 450": 3}, "percent_of_heat_by_branch": {"1": 16, "2": 32, "3": 25, "4": 3, "5": 3, "6": 1, "7 to 60": 22}, "modes_that_carry_the_most_heat": [{"branch": 2, "at": "q = (0, 1/5, 0)", "equivalent_wavevectors": 2, "frequency_cm-1": 45, "speed_km_per_s": 5.9, "lifetime_ps": 92, "percent_of_heat": 5.3}, {"branch": 3, "at": "q = (1/5, 0, 0)", "equivalent_wavevectors": 2, "frequency_cm-1": 67, "speed_km_per_s": 9.1, "lifetime_ps": 32, "percent_of_heat": 4.1}, {"branch": 3, "at": "q = (0, 1/5, 1/7)", "equivalent_wavevectors": 4, "frequency_cm-1": 115, "speed_km_per_s": 9.0, "lifetime_ps": 12, "percent_of_heat": 3.3}, {"branch": 2, "at": "q = (0, 0, 1/7)", "equivalent_wavevectors": 2, "frequency_cm-1": 56, "speed_km_per_s": 5.7, "lifetime_ps": 41, "percent_of_heat": 2.9}, {"branch": 3, "at": "q = (0, 0, 1/7)", "equivalent_wavevectors": 2, "frequency_cm-1": 95, "speed_km_per_s": 9.6, "lifetime_ps": 14, "percent_of_heat": 2.7}, {"branch": 2, "at": "q = (1/5, 1/5, 0)", "equivalent_wavevectors": 4, "frequency_cm-1": 52, "speed_km_per_s": 4.9, "lifetime_ps": 35, "percent_of_heat": 2.4}, {"branch": 2, "at": "q = (0, 1/5, 1/7)", "equivalent_wavevectors": 4, "frequency_cm-1": 64, "speed_km_per_s": 5.1, "lifetime_ps": 23, "percent_of_heat": 1.9}, {"branch": 3, "at": "q = (0, 1/5, 0)", "equivalent_wavevectors": 2, "frequency_cm-1": 59, "speed_km_per_s": 7.6, "lifetime_ps": 20, "percent_of_heat": 1.9}], "heat_capacity_weighted_anharmonic_linewidth_percent_of_frequency": 0.97, "cubic_forces_at_classical_thermal_displacements_percent_of_harmonic": 13, "four_phonon_percent_of_heat_carrying_phonons_scattering": 6, "tunnelling_percent_of_conductivity": 5}, "measured": ["Measured on MgSiO3 (enstatite, Pbca): thermal conductivity 4.34 W/(m K) (293 K).", "Measured on MgSiO3 (enstatite, Pbca): thermal conductivity 4.47 W/(m K) (293 K).", "Measured on MgSiO3 (enstatite, Pbca): thermal conductivity 4.5 W/(m K) (298 K, average of literature measurements, mostly 20-35 C)."], "ground_state": {"method": "r²SCAN", "program": "dft", "energy_above_hull_meV_per_atom": 9, "magnetic_order": "none"}, "notes_on_the_results": {"notes": ["The direction of the lowest principal value lies 19° from a.", "The conductivity would be 7% higher without four-phonon scattering, and 1% lower in the relaxation-time approximation.", "Our own correction for the longest sound waves, which phono3py's mesh samples poorly, gives 15% of the conductivity.", "A separate calculation of its harmonic spectrum, by frozen waves, found no imaginary mode at its own wavevectors.", "The remaining notes are on the crystal's structure and ground state.", "The crystal lies 9 meV per atom above another structure of this formula, a measured one (COD 1548551) in space group P2_1/c."]}, "run_times": {"this_property": ["Drawing of randomly displaced supercells: 2 s on 4 vCPUs (AMD EPYC).", "r²SCAN single point, 70 runs: from 5 s (60 atoms, 12 k-points) to 20 s (100 atoms, 2×2×2 k-mesh) on 16 vCPUs (AMD EPYC), summing to 12 min.", "r²SCAN single point, 4 runs (60 atoms, 6 k-points): 12 to 14 s each on 4 vCPUs (AMD EPYC), summing to 53 s.", "r²SCAN DFPT permittivity and Born charges with their ground state (20 atoms, 48 k-points, further k-points of its own for the field's response): 8 s on 16 vCPUs (AMD EPYC).", "phono3py and FourPhonon, phonon Boltzmann transport with three-phonon scattering and randomly sampled four-phonon processes, after a fit of force constants to given forces (20 atoms, 350 three-phonon q-points): 6.3 min on 16 vCPUs (AMD EPYC).", "Together these used 5.0 vCPU-hours."]}}